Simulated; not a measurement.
{"material": "amorphous SiO₂/largely crystalline HfO₂ with an oxide layer of 50% Al and 50% Tm", "family": "dipole layers between amorphous silica and largely crystalline hafnia", "design": {"dopant": "Tm", "codopant": "Al", "share": 50}, "added_cations_1e14_per_cm2": {"Al": 3.63, "Tm": 3.63}, "method": "Learned potentials made this structure. NEP89 quenched the two films, and PET-MAD relaxed them, and then, with every mass set to 25 u, melted the middle of the stack at 5000 K, held it at 3200 K for 4.5 ps, cooled it to 1400 K in 9 ps and then to 100 K, and relaxed it. r²SCAN in our DFT code at 500 eV (PAW, Γ point, dipole correction) then relaxed it for up to 12 steps, towards 0.12 eV/Å. Atoms tagged 0 stayed where the potentials put them, and those tagged 2 moved as one body. The undoped stacks' and crystalline oxides' values were calculated beforehand in our DFT code, with the same PAW files. A threshold shift is the vacuum step of a blank, which is the same stack with a layer of HfO₂, less this stack's. The learned potential is poor for open 4f shells, so it melted Lu in place of Tm, and only the DFT relaxation tells the two apart. There Tm is trivalent, with its 4f electrons held in the core, so their levels are left out of the gap.", "check_against_measurements": "This method missed its check: for six elements, differences between mean shifts were 0.32 V off, where 0.25 was allowed and predicting no change gives 0.44. That supports a large change's direction, and not its size. The other quantities are unchecked. Measured with Al alone, in other stacks: +40 mV for each 10¹⁴/cm² (Suarez-Segovia et al., IEEE Electron Device Letters), and +0.12 V for 0.56 nm of its oxide (Zheng et al., IEEE Transactions on Electron Devices, 2022). No measured shift was compared for Tm.", "limits": "There is no silicon channel, gate metal or fixed charge, and the layer was put at the interface by hand. The potentials have no explicit long-range electrostatics. PET-MAD's energies favour large dipoles more than r²SCAN's do, so it probably exaggerates differences between layers. The slab's free faces can set its gap. The melt's height is fixed by an assumed volume for each oxide, which the added thickness mostly repeats.", "note": "This is one small glass. Its step scatters from glass to glass by 0.6 to 1.2 V, depending on the layer, so only the mean of many is a prediction. A state's shares are as our DFT code divides it among the atoms, and another division would give other shares.", "caution": "Some of these results are doubtful; see the notes after them.", "zero_of_the_shifts": "The blank only adds HfO₂ to HfO₂, which should shift nothing, yet its vacuum step lies 0.26 ± 0.05 V from that of the stack with no layer, for an unknown cause. So the zero of these shifts is unsure by about that much, and those from the blank were mostly more negative than the measured ones. This layer's mean shift is negative from the blank and positive from the stack with no layer, so the calculation doesn't show which way it moves a threshold.", "threshold_shift_of_all_cells_V": {"mean": -0.088, "standard_error": 0.086, "cells": 127, "mean_from_the_stack_with_no_layer": 0.173}, "r2SCAN": {"vacuum_step_hafnia_less_silica_eV": -1.848, "slab_gap_eV": 3.754, "highest_filled_state_shares": {"Si": 0.01, "O": 0.95, "Hf": 0.02, "Al": 0.01, "Tm": 0.02}, "lowest_empty_state_shares": {"Si": 0.0, "O": 0.45, "Hf": 0.55, "Al": 0.0, "Tm": 0.0}, "threshold_shift_V": 0.308, "largest_force_left_eV_per_angstrom": 0.112, "dopants": {"Al": {"effective_coordination_number": 4.46, "oxygen_bond_angstrom": 1.809, "share_of_its_oxygens_on_Si": 0.35, "share_of_its_oxygens_on_Hf": 0.59}, "Tm": {"effective_coordination_number": 5.11, "oxygen_bond_angstrom": 2.216, "share_of_its_oxygens_on_Si": 0.5, "share_of_its_oxygens_on_Hf": 0.5}}, "Si_O_Si_bridges": 41, "oxygens_on_one_Si": 14, "O_O_bonds": 0}, "structure_from_the_learned_potentials": {"cell_angstrom": [10.5, 10.5, 29.0], "elements": "Si O Si O O O O Si Si Si O Si Si O O O O O Si O O O Si Si O O Si O O Si Si O Si O O O O O Si O O Si O O O O O Si Si O O O O Si Si O O O O O O Si Si O O O O Si O Si O O O Hf Hf O Hf Hf O Hf Hf O O O O O O O O O Hf Hf Hf O O O O O O O Hf Hf Hf Hf O O O O Hf O O O Hf O O Hf O O O O O Hf O O O O O Hf O O O O Hf O Hf Hf Hf Hf O O O O O Hf Al O O Tm O O O O O Tm Tm O O Tm Al O Al O Al O", "tags": "11111001000011011001110101010110000100111000010100101100000111001011101122211121121121111122211112121112121211111212221211212212111211111211122111111111111111111111", "positions_angstrom": [[6.333, 7.232, 9.661], [5.936, 8.511, 14.175], [0.165, 3.63, 10.285], [3.673, 9.795, 11.043], [9.232, 8.956, 12.499], [4.228, 0.771, 6.048], [3.615, 0.023, 8.402], [10.13, 6.365, 10.121], [8.544, 1.323, 6.164], [1.654, 8.799, 6.668], [7.317, 7.693, 6.145], [6.32, 3.353, 6.2], [4.676, 2.035, 15.136], [7.022, 3.231, 10.044], [10.498, 6.438, 8.589], [5.912, 8.902, 9.704], [9.376, 7.74, 10.375], [3.289, 8.769, 6.499], [4.272, 9.977, 7.017], [4.421, 2.276, 16.761], [1.058, 9.124, 11.48], [6.922, 6.927, 11.115], [1.027, 1.058, 5.879], [5.709, 2.676, 9.264], [3.034, 5.487, 8.065], [5.201, 1.225, 9.86], [7.544, 6.204, 6.788], [0.782, 6.451, 11.316], [8.376, 9.32, 8.028], [5.218, 10.18, 10.543], [8.065, 2.249, 10.797], [3.107, 3.1, 7.174], [0.102, 6.146, 7.009], [7.594, 2.522, 5.615], [7.888, 10.376, 5.748], [9.654, 2.391, 10.366], [9.104, 5.886, 6.48], [1.35, 9.315, 8.21], [2.196, 10.359, 11.423], [9.792, 10.221, 9.903], [9.576, 4.87, 10.302], [2.081, 4.222, 7.709], [1.308, 1.248, 7.485], [0.946, 4.78, 6.702], [2.177, 1.953, 5.101], [1.108, 3.852, 11.613], [8.712, 1.345, 7.808], [5.869, 5.8, 16.879], [7.343, 9.203, 6.748], [6.665, 4.953, 6.207], [3.173, 2.418, 14.6], [1.139, 9.95, 5.621], [6.002, 10.269, 11.937], [3.935, 5.312, 9.453], [8.544, 0.18, 8.932], [5.803, 9.532, 7.14], [6.145, 2.661, 7.678], [0.892, 7.412, 6.36], [7.179, 6.339, 8.366], [7.649, 0.797, 10.108], [1.212, 3.701, 9.026], [9.956, 9.115, 11.042], [2.012, 0.276, 8.596], [4.918, 3.121, 5.363], [3.116, 5.399, 10.854], [10.025, 1.533, 5.519], [1.789, 0.765, 10.11], [1.856, 5.283, 11.83], [4.585, 3.83, 9.462], [3.613, 2.255, 5.874], [4.882, 6.578, 9.414], [7.271, 5.721, 16.137], [2.145, 9.638, 22.05], [9.151, 7.967, 23.18], [0.412, 5.53, 21.572], [0.421, 6.288, 19.701], [9.231, 2.558, 20.899], [1.499, 8.735, 16.348], [9.161, 4.541, 22.078], [3.99, 3.776, 17.961], [5.542, 7.896, 19.416], [7.402, 6.722, 23.308], [7.567, 6.088, 19.592], [7.297, 1.151, 20.733], [5.65, 1.575, 22.755], [9.412, 4.263, 18.527], [7.39, 8.826, 19.438], [0.478, 9.686, 14.682], [7.52, 2.838, 17.649], [2.75, 10.323, 15.84], [3.892, 0.239, 22.587], [7.394, 0.239, 22.599], [5.649, 7.975, 23.174], [5.382, 2.007, 19.05], [3.873, 3.723, 20.271], [2.046, 0.615, 12.827], [1.778, 7.208, 17.768], [3.904, 9.161, 23.89], [8.479, 8.192, 15.312], [9.152, 1.571, 22.77], [0.512, 0.478, 18.578], [9.407, 2.91, 16.773], [3.867, 0.426, 18.892], [3.912, 5.534, 21.57], [0.242, 8.985, 19.672], [2.151, 1.575, 22.753], [9.238, 1.477, 18.975], [2.14, 7.068, 21.374], [8.995, 10.013, 15.453], [3.9, 1.167, 20.829], [9.929, 4.765, 16.099], [3.959, 9.062, 19.882], [2.14, 2.621, 20.951], [5.662, 4.548, 22.067], [2.249, 9.763, 18.255], [0.391, 0.237, 22.598], [5.642, 7.067, 21.368], [3.902, 6.72, 23.311], [5.404, 10.078, 17.938], [0.397, 9.157, 23.899], [2.289, 1.861, 18.935], [7.17, 0.99, 18.484], [7.391, 9.16, 23.899], [3.889, 6.447, 19.671], [2.161, 4.545, 22.069], [0.402, 6.716, 23.317], [7.411, 3.624, 20.378], [7.417, 5.531, 21.57], [2.19, 4.532, 17.369], [0.492, 1.094, 20.75], [5.996, 2.73, 14.536], [5.651, 9.64, 22.038], [1.724, 1.028, 14.772], [7.848, 0.209, 16.884], [0.375, 5.567, 17.773], [9.08, 7.772, 19.377], [5.636, 2.635, 21.003], [2.148, 7.97, 23.179], [7.611, 0.285, 14.103], [9.357, 6.935, 17.555], [0.431, 3.596, 20.579], [9.155, 7.064, 21.372], [9.145, 9.634, 22.053], [2.116, 7.977, 19.544], [7.609, 4.404, 18.703], [7.913, 2.4, 12.349], [0.537, 1.649, 16.664], [7.554, 7.614, 12.992], [4.516, 5.125, 16.251], [8.955, 2.273, 15.005], [3.233, 7.772, 15.584], [10.31, 9.665, 17.187], [5.552, 7.33, 17.421], [0.293, 7.504, 13.451], [2.626, 5.792, 15.428], [9.067, 6.346, 13.806], [5.86, 4.767, 18.206], [4.864, 9.026, 15.973], [8.909, 6.411, 15.688], [4.972, 0.433, 14.806], [7.56, 2.087, 13.99], [2.056, 5.767, 13.352], [6.044, 10.173, 13.621], [0.698, 6.997, 15.489]]}, "structure_after_r2SCAN": {"cell_angstrom": [10.5, 10.5, 29.0], "elements": "Si O Si O O O O Si Si Si O Si Si O O O O O Si O O O Si Si O O Si O O Si Si O Si O O O O O Si O O Si O O O O O Si Si O O O O Si Si O O O O O O Si Si O O O O Si O Si O O O Hf Hf O Hf Hf O Hf Hf O O O O O O O O O Hf Hf Hf O O O O O O O Hf Hf Hf Hf O O O O Hf O O O Hf O O Hf O O O O O Hf O O O O O Hf O O O O Hf O Hf Hf Hf Hf O O O O O Hf Al O O Tm O O O O O Tm Tm O O Tm Al O Al O Al O", "tags": "11111001000011011001110101010110000100111000010100101100000111001011101122211121121121111122211112121112121211111212221211212212111211111211122111111111111111111111", "positions_angstrom": [[6.358, 7.237, 9.634], [6.427, 8.514, 14.033], [0.233, 3.622, 10.298], [3.76, 9.783, 10.982], [9.422, 8.997, 12.557], [4.228, 0.771, 6.048], [3.615, 0.023, 8.402], [10.238, 6.352, 10.141], [8.544, 1.323, 6.164], [1.654, 8.799, 6.668], [7.317, 7.693, 6.145], [6.32, 3.353, 6.2], [5.167, 1.979, 15.107], [7.079, 3.244, 10.026], [10.498, 6.438, 8.589], [6.006, 8.918, 9.702], [9.471, 7.694, 10.532], [3.289, 8.769, 6.499], [4.272, 9.977, 7.017], [4.826, 2.123, 16.732], [1.187, 9.153, 11.45], [6.974, 6.881, 11.059], [1.027, 1.058, 5.879], [5.761, 2.687, 9.255], [3.034, 5.487, 8.065], [5.251, 1.233, 9.811], [7.544, 6.204, 6.788], [0.985, 6.432, 11.228], [8.376, 9.32, 8.028], [5.3, 10.206, 10.514], [8.148, 2.286, 10.767], [3.107, 3.1, 7.174], [0.102, 6.146, 7.009], [7.594, 2.522, 5.615], [7.888, 10.376, 5.748], [9.727, 2.384, 10.301], [9.104, 5.886, 6.48], [1.35, 9.315, 8.21], [2.316, 10.394, 11.369], [9.81, 10.178, 9.89], [9.662, 4.875, 10.368], [2.081, 4.222, 7.709], [1.308, 1.248, 7.485], [0.946, 4.78, 6.702], [2.177, 1.953, 5.101], [1.201, 3.82, 11.612], [8.712, 1.345, 7.808], [6.336, 5.733, 16.756], [7.343, 9.203, 6.748], [6.665, 4.953, 6.207], [3.694, 2.381, 14.5], [1.139, 9.95, 5.621], [6.063, 10.386, 11.899], [4.002, 5.323, 9.395], [8.544, 0.18, 8.932], [5.803, 9.532, 7.14], [6.145, 2.661, 7.678], [0.892, 7.412, 6.36], [7.179, 6.339, 8.366], [7.704, 0.82, 10.132], [1.251, 3.708, 9.033], [10.069, 9.135, 11.066], [2.012, 0.276, 8.596], [4.918, 3.121, 5.363], [3.267, 5.33, 10.833], [10.025, 1.533, 5.519], [1.82, 0.8, 10.098], [1.999, 5.23, 11.772], [4.662, 3.856, 9.405], [3.613, 2.255, 5.874], [4.886, 6.638, 9.363], [7.745, 5.672, 16.015], [2.748, 9.706, 21.839], [9.754, 8.035, 22.969], [1.015, 5.598, 21.361], [0.982, 6.336, 19.499], [9.836, 2.64, 20.669], [1.996, 8.722, 16.174], [9.764, 4.608, 21.867], [4.404, 3.731, 17.851], [6.13, 7.956, 19.203], [8.005, 6.79, 23.097], [8.109, 6.145, 19.382], [7.93, 1.206, 20.541], [6.252, 1.642, 22.544], [9.954, 4.277, 18.389], [7.986, 8.927, 19.229], [0.953, 9.606, 14.525], [8.068, 2.842, 17.491], [3.246, 10.279, 15.631], [4.495, 0.307, 22.376], [7.996, 0.306, 22.388], [6.252, 8.043, 22.963], [6.016, 1.985, 18.898], [4.484, 3.777, 20.091], [2.247, 0.721, 12.726], [2.352, 7.25, 17.607], [4.507, 9.229, 23.679], [8.989, 8.137, 15.183], [9.755, 1.638, 22.56], [1.073, 0.49, 18.368], [9.931, 2.882, 16.636], [4.477, 0.514, 18.64], [4.515, 5.601, 21.36], [0.83, 9.041, 19.489], [2.754, 1.642, 22.542], [9.837, 1.527, 18.757], [2.743, 7.136, 21.163], [9.475, 9.967, 15.202], [4.47, 1.197, 20.612], [10.385, 4.748, 15.958], [4.548, 9.121, 19.658], [2.745, 2.684, 20.763], [6.265, 4.615, 21.856], [2.82, 9.855, 18.066], [0.994, 0.304, 22.386], [6.245, 7.135, 21.157], [4.504, 6.788, 23.1], [5.999, 10.054, 17.744], [1.0, 9.224, 23.688], [2.977, 2.061, 18.716], [7.756, 0.946, 18.312], [7.994, 9.228, 23.688], [4.481, 6.502, 19.48], [2.764, 4.612, 21.858], [1.005, 6.784, 23.106], [8.002, 3.681, 20.2], [8.02, 5.599, 21.359], [2.66, 4.549, 17.201], [1.124, 1.153, 20.524], [6.498, 2.743, 14.647], [6.254, 9.708, 21.827], [2.191, 1.065, 14.692], [8.456, 0.264, 16.68], [0.881, 5.611, 17.588], [9.658, 7.841, 19.178], [6.247, 2.688, 20.805], [2.751, 8.038, 22.968], [8.056, 0.329, 13.955], [9.859, 6.952, 17.395], [1.044, 3.66, 20.383], [9.758, 7.132, 21.161], [9.748, 9.702, 21.842], [2.718, 8.06, 19.355], [8.139, 4.422, 18.511], [8.075, 2.519, 12.315], [1.124, 1.661, 16.513], [7.893, 7.423, 12.871], [4.99, 5.063, 16.116], [9.513, 2.25, 14.846], [3.697, 7.734, 15.34], [10.836, 9.679, 17.017], [6.045, 7.292, 17.239], [0.664, 7.514, 13.388], [3.093, 5.755, 15.259], [9.498, 6.26, 13.686], [6.355, 4.725, 18.082], [5.327, 8.973, 15.808], [9.376, 6.36, 15.559], [5.495, 0.408, 14.746], [8.012, 2.121, 13.971], [2.276, 5.733, 13.267], [6.512, 10.184, 13.493], [1.158, 6.939, 15.42]]}, "notes_on_the_results": {"known_limit": "Where our DFT code holds a lanthanide's 4f shell in the core, it uses pslibrary's PAW files with an added f projector. That projector was set by agreement with VASP, so a repeat in VASP isn't wholly independent. "}, "run_times": ["melt and quench of 2 cells with the learned potential PET-MAD, 64 runs (164 atoms): 3,037 to 5,929 s each on 4 vCPUs (AMD EPYC, Intel Xeon).", "r²SCAN relaxation in our DFT code, 127 runs (164 atoms): 94 to 840 s each on 16 vCPUs (AMD EPYC, Intel Xeon).", "HSE06 single point in our DFT code, 4 runs (164 atoms): 530 to 1,198 s each on 16 vCPUs (AMD EPYC, Intel Xeon)."]}